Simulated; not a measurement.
{"material": "amorphous Ta₈₇Te₁₃ oxide", "nominal_atomic_percent": {"O": 70.89, "Ta": 25.33, "Te": 3.78}, "how_its_cells_were_made": "The learned potential PET-MAD-S 1.6 cooled 6 melts of about 102 atoms (starting temperature 4000 to 4500 K) at 88 to 99 K/ps, with its pressure corrected to DFT's, to 45% of their starting temperature, and then to 300 K in a few ps. VASP, in r²SCAN+rVV10 without spin, then relaxed each glass's atoms and volume at 0 K. Springs kept the hot anions from pairing. So fast a quench leaves more disorder than a real glass has, and the composition may really crystallise or unmix.", "cell": "Number 5 of 6. One cell's values scatter about the glass's.", "atoms_in_the_cell": {"O": 71, "Ta": 26, "Te": 3}, "structure": {"method": "A learned potential's quench, last relaxed in r²SCAN+rVV10 by our DFT code.", "cubic_cell_side_angstrom": 11.313, "positions_angstrom": {"O": [[10.61, 5.54, 5.85], [7.38, 5.98, 10.52], [2.22, 8.72, 1.84], [5.86, 1.27, 3.6], [5.45, 0.22, 0.8], [7.86, 11.23, 4.93], [1.99, 4.52, 5.0], [10.57, 6.16, 10.31], [3.98, 2.28, 2.08], [1.7, 1.52, 5.43], [7.01, 3.74, 9.09], [4.04, 2.67, 5.29], [8.19, 0.87, 1.99], [9.56, 8.91, 10.37], [8.84, 5.81, 3.48], [0.76, 9.0, 8.9], [9.15, 9.11, 6.19], [7.64, 0.94, 7.53], [1.66, 10.98, 3.75], [8.16, 6.68, 5.81], [10.68, 2.73, 4.97], [6.66, 7.14, 3.61], [4.1, 7.26, 2.97], [10.07, 10.87, 8.21], [10.07, 3.09, 1.88], [3.31, 9.64, 9.61], [5.47, 3.15, 11.22], [9.62, 2.32, 7.71], [2.3, 10.65, 6.79], [0.41, 1.87, 0.38], [3.97, 4.58, 3.39], [4.78, 11.19, 7.47], [2.26, 5.92, 2.03], [0.47, 9.95, 0.26], [10.03, 8.04, 3.59], [1.22, 7.06, 4.34], [4.66, 8.58, 0.73], [6.27, 6.94, 7.9], [1.27, 6.53, 8.22], [3.43, 9.25, 4.86], [11.28, 5.06, 3.01], [0.99, 4.18, 10.15], [10.96, 0.43, 2.4], [7.04, 1.06, 9.89], [9.89, 0.19, 10.88], [3.94, 6.73, 5.37], [1.2, 2.56, 3.01], [7.93, 9.52, 2.59], [4.41, 0.59, 9.84], [1.37, 0.16, 9.51], [7.44, 9.86, 7.73], [5.59, 9.91, 3.45], [6.1, 9.8, 9.94], [8.67, 7.3, 1.0], [3.51, 4.55, 7.17], [6.11, 8.5, 5.85], [6.54, 3.94, 3.53], [4.71, 5.35, 9.08], [10.46, 0.17, 5.4], [2.97, 11.16, 0.79], [8.34, 3.96, 5.69], [9.76, 4.78, 8.2], [3.64, 7.63, 7.77], [2.73, 1.9, 7.92], [0.72, 3.81, 7.36], [8.73, 7.39, 8.54], [5.89, 5.27, 5.89], [4.78, 5.79, 0.44], [2.53, 7.19, 10.71], [9.12, 2.56, 10.72], [2.74, 2.38, 10.75]], "Ta": [[7.67, 7.95, 7.05], [3.01, 0.12, 8.42], [8.35, 7.72, 2.76], [8.2, 2.33, 9.1], [4.71, 6.11, 7.18], [7.37, 5.24, 4.68], [10.83, 10.16, 9.85], [2.31, 7.96, 9.04], [6.33, 11.17, 8.55], [0.16, 5.18, 8.82], [9.04, 10.9, 6.58], [4.9, 2.97, 3.65], [4.65, 10.12, 11.06], [1.54, 10.37, 1.69], [2.8, 5.97, 3.98], [2.45, 3.28, 6.35], [0.22, 1.21, 4.19], [9.71, 1.38, 1.0], [7.09, 11.19, 3.29], [4.33, 1.75, 0.32], [10.79, 6.37, 4.21], [3.49, 7.0, 1.09], [5.87, 4.88, 10.37], [10.04, 3.72, 6.48], [5.08, 8.34, 4.34], [8.98, 7.08, 10.38]], "Te": [[1.03, 2.18, 9.93], [3.1, 11.09, 5.1], [0.54, 3.75, 1.74]]}}, "density": {"method": "The volume that VASP's r²SCAN+rVV10 gave after the learned potential's quench.", "known_error": "It was 4% from the measured density (root mean square) in 45 oxide glasses and dense films.", "g_per_cm3": 7.14}, "thermal_conductivity": {"method": "Calculated by the harmonic theory of Allen and Feldman, in r²SCAN+rVV10 without spin, by our plane-wave PAW DFT code. That relaxed the cell's atoms again at its volume, to 0.003 eV/Å, and found its force constants by perturbation theory, at 500 eV and Γ. They were interpolated to 4×4×4 wavevectors, with the long-ranged forces of the Born charges. A mode's diffusivity sums its couplings to the others by the heat flux, and we gave that sum's delta function a Gaussian's standard deviation of 1.1 meV, which is four spacings of the lower half of the modes. The modes have Bose–Einstein statistics, and the structure is frozen at every temperature. Anharmonicity, the long free paths of sound waves, any electrons' heat and a film's interfaces are left out.", "known_error": "It usually reads low, and it failed its check on films. For about 55 bulk oxide glasses at room temperature, it gave a median 0.8 of the measured value, and 0.65 to 1.1 for eight in ten. About a quarter of those were measured as diffusivities, which we multiplied by our own heat capacities. For 19 oxide and nitride films the median was 0.8 too, but that range was 0.5 to 1.6, and it predicted the changes between one laboratory's films no better than assuming none. In–Zn and In–Ga–Zn oxides read 0.45 to 0.75, and no oxide of Hf or Zr could be checked. Other temperatures are nearly unchecked, and the cold values can be much lower still, as Si₃N₄'s was at 100 K.", "at_300_k_w_per_m_k": 0.656, "along_x_y_and_z_at_300_k_w_per_m_k": [0.644, 0.659, 0.665], "by_temperature_w_per_m_k": {"100 K": 0.365, "150 K": 0.481, "200 K": 0.56, "250 K": 0.615, "300 K": 0.656, "400 K": 0.709, "500 K": 0.74, "600 K": 0.759}}, "dielectric_response": {"method": "Perturbation theory in r²SCAN+rVV10 by our DFT code, on a shifted 2×2×2 mesh, with the ions' part from the harmonic modes at Γ. One soft mode can dominate that part in a cell.", "known_error": "These weren't themselves checked against measurements. In 356 oxide cells both constants were a median 2% above those of a method in VASP, whose static constant erred by about 25% against measured oxides. That one was 1.6 to 1.8 times too high for five of nine films with much La or Zr, and only 0.4 to 0.6 of the four highest measured constants, those of Nb₂O₅, SrTa₂O₆, LaLuO₃ and a bismuth borate.", "electronic_dielectric_constant": 4.27, "static_dielectric_constant": 21.4, "mean_born_charges_e": {"O": -2.55, "Ta": 6.43, "Te": 4.56}}, "run_times": ["r²SCAN+rVV10 relaxation, perturbation theory with a field and Allen–Feldman sums in our DFT code (100 atoms): 682 s on 16 vCPUs (AMD EPYC)."]}